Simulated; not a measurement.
{"formula": "BiSc2TaO8", "space_group": "Cmmm", "property": "Bader charges", "method": {"name": "r²SCAN, with Bader's analysis of the density", "program": "our DFT code", "known_error": "In our tests on over 100 crystals, our DFT code's and VASP's mean charges of an element differed by 0.01 e in the median, and by about 0.3 e at most, in perchlorates, where our DFT code's match a calculation with all the electrons."}, "notes": ["Sites are numbered by element in the order of the structure's list, and are given only where an element's atoms differ by 0.05 e or more.", "A Bader charge is not an oxidation state: in a salt it's usually smaller, and in an alloy it also counts how the atoms share the space.", "Our own script averages the atoms' charges, and gives any maximum of the density on a bond between two like atoms of a non-metal or metalloid to those atoms.", "The values leave out spin–orbit coupling."], "structure": {"cell": {"a": 6.67, "b": 6.898, "c": 6.452}, "sites": [["Bi", "2a", 0, 0, 0], ["Sc", "4l", 0, 0.5, 0.2584], ["Ta", "2d", 0, 0, 0.5], ["O", "4g", 0.3051, 0, 0], ["O", "4h", 0.2951, 0, 0.5], ["O", "8n", 0, 0.1911, 0.2641]], "relaxed_in": "r²SCAN", "starting_structure": "a calculated one from the Alexandria database"}, "values": {"mean_charges_e": {"Bi": 2.65, "Sc": 2.15, "Ta": 3.07, "O": -1.25}, "charges_of_unlike_sites_e": {"O1": -1.21, "O2": -1.3, "O3": -1.25}, "mean_basin_volumes_Å3": {"Bi": 12.7, "Sc": 8.4, "Ta": 9.1, "O": 13.7}}, "ground_state": {"method": "r²SCAN", "program": "our DFT code", "energy_above_hull_meV_per_atom": 59, "magnetic_order": "none"}, "notes_on_the_results": {"notes": ["The remaining notes are on the crystal's structure and ground state.", "At its size, the gap in r²SCAN is typically 20 to 40% too narrow, by our tests, and can be under half the real one."]}, "run_times": {"this_property": ["Our DFT code, r²SCAN single point with Bader charges (12 atoms, 256 k-points): 18 s on 4 vCPUs (AMD EPYC)."]}}